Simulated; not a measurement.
{"formula": "BaIn2ThCl8", "space_group": "Pmmm", "property": "effective masses", "method": {"name": "r²SCAN+rVV10 without spin–orbit coupling or phonons, as the bare bands' conductivity masses, averaged over each edge's carriers at 300 K", "program": "The DFT code and BoltzTraP2 26.3.1"}, "notes": ["A carrier's mass is the harmonic mean over directions.", "The distance to the next band is the least at one k-point, among the states within 0.1 eV of the edge.", "A density-of-states mass gives the effective density of states at 300 K, and can lie under the conductivity mass where a band isn't parabolic.", "Values are capped at 50 mₑ. A heavier mass is only rough, and the interpolation's noise can make it far too light.", "In reality an actinide's 5f bands are much changed by spin–orbit coupling and by correlation, which are left out, so the figures for any edge that is made of them are only a rough guide.", "Coordinates of k are in the reciprocal axes of the conventional cell.", "The remaining notes are on the crystal's structure and ground state.", "The gap of a halide in r²SCAN+rVV10 is typically 25 to 35% too narrow, by our tests."], "caution": "Some of these results are doubtful; see the notes after them.", "structure": {"cell": {"a": 4.908, "b": 7.512, "c": 9.9}, "sites": [["Ba", "1a", 0, 0, 0], ["In", "2t", 0.5, 0.5, 0.2416], ["Th", "1c", 0, 0, 0.5], ["Cl", "2o", 0.5, 0.2521, 0], ["Cl", "2p", 0.5, 0.207, 0.5], ["Cl", "4u", 0, 0.223, 0.2771]], "relaxed_in": "r²SCAN+rVV10", "starting_structure": "a calculated one from the Alexandria database"}, "values": {"electron_mass_mₑ": 11, "electron_masses_by_direction_mₑ": {"along a": 4.0, "along b": "over 50", "along c": "over 50"}, "electron_density_of_states_mass_mₑ": 9.7, "effective_density_of_conduction_states_at_300_K_per_cm3": 7.6e+20, "conduction_bottom_at": "zone-boundary point k = (0.5, 0, 0.5)", "distance_to_the_next_conduction_band_eV": 0.08, "hole_mass_mₑ": 1.4, "hole_masses_by_direction_mₑ": {"along b": 0.85, "along a": 1.8, "along c": 2.5}, "hole_density_of_states_mass_mₑ": 1.5, "effective_density_of_valence_states_at_300_K_per_cm3": 4.4e+19, "valence_top_at": "zone-boundary point k = (0, 0.5, 0)", "distance_to_the_next_valence_band_eV": 0.24}, "ground_state": {"method": "r²SCAN+rVV10", "program": "dft", "energy_above_hull_meV_per_atom": 62, "magnetic_order": "none"}, "notes_on_the_results": {"notes": ["Electrons, whose edge lies at the zone-boundary point k = (0.5, 0, 0.5): 3.99 mₑ along a, 59 along b and 230 along c, with a harmonic mean of 11.0. Their density-of-states mass, with all bands and valleys, is 9.69 mₑ. At the edge's own wavevector, the next band lies 0.14 eV higher. Among the states within 0.1 eV of the edge, that vertical distance falls to about 0.08 eV.", "HSE06 puts the conduction bottom at zone-boundary point k = (0, 0.5, 0), so the electrons' masses may differ from these."], "on_the_method": {"known_error": "We have no test on bands as narrow as its electrons', whose masses depend strongly on the functional, and whose real carriers often hop as small polarons."}}, "run_times": {"this_property": ["r²SCAN+rVV10 single point with band energies, 5 runs (12 atoms, 45 k-points): from 8 s (bands at 210 k-points) to 30 s (bands at 247 k-points) on 16 vCPUs, summing to 83 s.", "BoltzTraP2, band interpolation and Boltzmann transport (12 atoms, 9 bands, 453 irreducible k-points): 4 s on 4 vCPUs (AMD EPYC).", "Together these used 22 vCPU-minutes."]}}